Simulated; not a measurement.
{"formula": "Zr6PtIn2", "space_group": "P-62m", "property": "Bader charges", "method": {"name": "r²SCAN, with Bader's analysis of the density", "program": "our DFT code", "known_error": "In our tests on over 100 crystals, our DFT code's and VASP's mean charges of an element differed by 0.01 e in the median, and by about 0.3 e at most, in perchlorates, where our DFT code's match a calculation with all the electrons."}, "notes": ["Sites are numbered by element in the order of the structure's list, and are given only where an element's atoms differ by 0.05 e or more.", "A Bader charge is not an oxidation state: in a salt it's usually smaller, and in an alloy it also counts how the atoms share the space.", "Our own script averages the atoms' charges, and gives any maximum of the density on a bond between two like atoms of a non-metal or metalloid to those atoms.", "Electrons between the atoms, as in an electride, count as an atom's unless the density has a maximum there.", "The values leave out spin–orbit coupling."], "caution": "The crystal's structure or ground state is in some doubt; see the notes after the results.", "values": {"mean_charges_e": {"Zr": 0.97, "Pt": -2.6, "In": -1.6}, "charges_of_unlike_sites_e": {"Zr1": 0.89, "Zr2": 1.05}, "mean_basin_volumes_Å3": {"Zr": 19.0, "Pt": 28.5, "In": 29.2}}, "structure": {"cell": {"a": 8.169, "c": 3.474}, "sites": [["Zr", "3f", 0.3957, 0, 0], ["Zr", "3g", 0.7438, 0, 0.5], ["Pt", "1a", 0, 0, 0], ["In", "2d", "1/3", "2/3", 0.5]], "relaxed_in": "r²SCAN", "starting_structure": "a calculated one from the Alexandria database"}, "ground_state": {"method": "r²SCAN", "program": "our DFT code", "energy_above_hull_meV_per_atom": 15, "magnetic_order": "antiferromagnetic", "kind_of_order_is_decided_in_this_method": false}, "notes_on_the_results": {"notes": ["The remaining notes are on the crystal's structure and ground state.", "The magnetic order is undecided, since the lowest states are too close to rank with confidence. DFT often gives a metal weak moments that the real one lacks, so this one's may not be real."]}, "run_times": {"this_property": ["Our DFT code, r²SCAN single point with Bader charges (18 atoms, 252 k-points, spin-polarised): 2.6 min on 16 vCPUs (AMD EPYC)."]}}